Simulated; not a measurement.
{"material": "Pbam Ti₉Se₂(010) on P4₂/mnm IrO₂(100)", "family": "joints between two conductors", "design": {"substrate": "IrO2", "film": "Ti9Se2", "fit": 1}, "method": "One abrupt interface between two stoichiometric slabs in vacuum, at 0 K, with the film strained to the substrate. Indices are on the axes of each space group's standard setting. Each crystal was relaxed beforehand in r²SCAN+rVV10 in VASP. The learned potential PET-MAD ranked its faces and endings, and with D3 chose the arrangement, and but for magnetic metals and some other magnets set the film's thinning and inner displacements and each slab's far face, which DFT holds as they are. r²SCAN+rVV10 in our DFT code (PAW, 480 eV, dipole correction) relaxed up to 6 Å on each side of the interface, and the same atoms of each slab alone, for up to three pairs of endings. The values are those of the pair with the highest work of separation less the cost of its two cuts, which is the potential's less what the bare slabs gain in DFT.", "check_against_measurements": {"summary": "The works were compared with published values for 30 pairs. The 6 pairs of solid elements, whose values rest on estimated surface energies, were 0.27 J/m² off (root mean square), but the 24 of a metal on a carbide, nitride or boride, mostly measured as liquid drops and then raised by 28% (the median by which the solid metals' calculated surface energies exceed their liquids' measured surface tensions), were 1.3 J/m² too high on average, and their differences hardly beat predicting none (1.15 against 1.26 J/m²). The work functions of 41 faces, nearly all of elements, were 0.31 eV off, and 0.11 eV too low on average. Works between other compounds, and the distance, are unchecked. About a fifth of the library was added after this comparison: most of its magnets, ordered alloys and semimetals, every crystal of over 24 atoms, and those with Pr, Nd or a noble gas.", "properties": {"work of separation": {"bar": "missed, with an error in a change of 1.18 J/m², against a bar of 0.45 and 1.44 for predicting no change", "least_change_taken_as_resolved": "1.45 J/m²"}, "contact potential": {"bar": "missed, with an error in a change of 0.41 eV, against a bar of 0.30 and 0.82 for predicting no change", "least_change_taken_as_resolved": "0.45 eV"}}}, "warnings": ["Nothing tests whether the two crystals would react, or whether this interface could be grown. Other faces, endings or oxygen contents can give very different values."], "caution": "Some of these results are doubtful; see the notes after them.", "substrate": {"formula": "IrO2", "space_group": "P4_2/mnm", "lattice_lengths_A": [4.47, 4.47, 3.159], "face": "(100)", "cells_in_the_ending": 1, "outer_planes_before_relaxing": "O, Ir at 0.9 Å, O at 1.7 Å, O at 2.2 Å", "bare_work_function_eV": 6.18}, "film": {"formula": "Ti9Se2", "space_group": "Pbam", "lattice_lengths_A": [6.796, 15.381, 3.469], "face": "(010)", "cells_in_the_ending": 1, "outer_planes_before_relaxing": "TiSe, Ti at 1.1 Å, Ti at 2.0 Å, Ti at 2.4 Å", "note": "The lattice lengths are the unstrained crystal's, and the bare levels the strained film's.", "bare_work_function_eV": 4.02}, "fit": "3 cells of Ti₉Se₂(010) on 5 of IrO₂(100), with [101] along [012], in 70.6 Å² and 156 atoms; the film is strained by +2.4% and −2.5% in the plane and +0.2% along its normal", "values": {"work_of_separation_J_per_m2": 5.2, "shortest_distance_across_A": 1.85, "contact_potential_eV": -2.16}, "standard_errors": {}, "definitions": {"work_of_separation_J_per_m2": "The energy to part the interface into two relaxed slabs, with the film still strained.", "shortest_distance_across_A": "The shortest distance between an atom of the substrate and one of the film.", "contact_potential_eV": "The film's work function less the substrate's, on the bare faces that join."}, "search": ["the learned potential PET-MAD, with D3's dispersion, relaxed 32 placings, and has a work of separation of 4.54 J/m² for this one", "IrO₂ ends, before relaxing and in one cell of its face, in O, Ir at 0.9 Å, O at 1.7 Å, O at 2.2 Å", "Ti₉Se₂ ends, before relaxing and in one cell of its face, in TiSe, Ti at 1.1 Å, Ti at 2.0 Å, Ti at 2.4 Å"], "other_endings": [], "bonding": "shortest distance across 1.85 Å (Ti–O, the film's atom first); contacts within 1.17 times their covalent radii and 0.7 Å of both atoms' shortest: Ti–O 21.2 per nm² at 1.85–2.13 Å, Ti–Ir 8.5 per nm² at 2.24–2.57 Å, Se–Ir 2.8 per nm² at 2.40–2.63 Å", "structure": {"cell_A": [[-6.318, 4.47, 0.0], [-3.159, -8.94, 0.0], [0.0, 0.0, 43.2]], "symbols": "O Ir O O Ir O O Ir O O Ir O O Ir O O Ir O O Ir O O Ir O O Ir O O Ir O O Ir O O Ir O O Ir O O Ir O O Ir O O Ir O O Ir O O Ir O O Ir O O Ir O O Ir O O Ir O O Ir O O Ir O O Ir O O Ir O O Ir O O Ir O O Ir O O Ir O Ti Se Ti Ti Ti Ti Ti Ti Ti Se Ti Ti Se Ti Ti Ti Ti Ti Ti Ti Se Ti Ti Se Ti Ti Ti Ti Ti Ti Ti Se Ti Ti Se Ti Ti Ti Ti Ti Ti Ti Se Ti Ti Se Ti Ti Ti Ti Ti Ti Ti Se Ti Ti Se Ti Ti Ti Ti Ti Ti Ti Se Ti", "substrate_atoms": 90, "positions_from_the_learned_potential_A": [[-6.32, -2.81, 7.48], [-4.74, -2.27, 8.48], [-6.32, -1.35, 9.33], [-4.74, -3.58, 9.88], [-6.32, -4.46, 10.72], [-4.74, -0.86, 11.59], [-6.32, -3.09, 12.11], [-4.74, -2.24, 12.98], [-6.32, -1.38, 13.83], [-4.74, -3.62, 14.36], [-6.31, -4.48, 15.23], [-4.74, -0.9, 16.0], [-6.31, -3.12, 16.64], [-4.77, -2.12, 17.47], [-6.38, -1.26, 18.26], [-4.9, -3.02, 19.23], [-6.19, -4.42, 19.74], [-4.77, -0.76, 20.74], [-6.32, 1.66, 7.48], [-4.74, 2.2, 8.48], [-6.32, 3.12, 9.33], [-4.74, 0.89, 9.88], [-6.32, 0.01, 10.72], [-7.9, -5.33, 11.59], [-6.32, 1.38, 12.11], [-4.74, 2.24, 12.98], [-6.32, 3.09, 13.83], [-4.74, 0.85, 14.36], [-6.32, -0.01, 15.22], [-7.88, -5.37, 16.03], [-6.33, 1.33, 16.64], [-4.75, 2.24, 17.46], [-6.33, 3.24, 18.13], [-4.82, 0.94, 18.97], [-6.38, 0.19, 20.01], [-7.7, -5.65, 20.39], [-3.16, -2.81, 7.48], [-1.58, -2.27, 8.48], [-3.16, -1.35, 9.33], [-1.58, -3.58, 9.88], [-3.16, -4.46, 10.72], [-1.58, -0.86, 11.59], [-3.16, -3.09, 12.11], [-1.58, -2.24, 12.98], [-3.16, -1.38, 13.83], [-1.58, -3.62, 14.36], [-3.16, -4.48, 15.23], [-1.59, -0.9, 16.03], [-3.19, -3.13, 16.67], [-1.61, -2.22, 17.46], [-3.17, -1.25, 18.23], [-1.66, -3.52, 19.0], [-3.61, -4.39, 19.35], [-1.65, -0.99, 20.35], [-3.16, 1.66, 7.48], [-4.74, -6.74, 8.48], [-6.32, -5.82, 9.33], [-1.58, 0.89, 9.88], [-3.16, 0.01, 10.72], [-4.74, -5.33, 11.59], [-3.16, 1.38, 12.11], [-4.74, -6.71, 12.98], [-6.32, -5.85, 13.83], [-1.58, 0.85, 14.36], [-3.16, -0.01, 15.21], [-4.73, -5.38, 16.06], [-3.16, 1.32, 16.65], [-4.72, -6.75, 17.47], [-6.28, -5.74, 18.23], [-1.51, 1.02, 19.08], [-3.19, 0.19, 19.88], [-4.79, -5.93, 22.17], [-3.16, -7.28, 7.48], [-7.9, -2.27, 8.48], [-3.16, -5.82, 9.33], [-7.9, -3.58, 9.88], [-3.16, -8.93, 10.72], [-7.9, -0.86, 11.59], [-3.16, -7.56, 12.11], [-7.9, -2.24, 12.98], [-3.16, -5.85, 13.83], [-7.9, -3.62, 14.36], [-6.31, 4.45, 15.22], [-7.9, -0.91, 16.07], [-3.14, -7.64, 16.65], [-7.88, -2.26, 17.5], [-3.14, -5.94, 18.37], [-7.91, -3.51, 19.04], [-6.26, 4.33, 19.75], [-7.88, -0.76, 21.11], [-5.0, -1.68, 35.52], [-7.47, -0.67, 35.72], [-2.41, -2.84, 34.84], [-3.03, -5.31, 33.91], [-3.6, -0.57, 33.49], [-4.29, -2.98, 32.83], [-1.83, -3.85, 31.87], [-5.56, -0.58, 31.49], [-3.05, -1.61, 30.59], [-4.25, 0.69, 29.71], [-3.61, -4.23, 29.52], [-5.19, -1.25, 28.26], [-2.67, -2.29, 28.07], [-7.78, -0.12, 27.19], [-3.99, -3.56, 26.25], [-3.4, -0.94, 26.01], [-5.68, 0.05, 25.06], [-1.8, -3.41, 24.29], [-4.68, -2.35, 23.88], [-4.45, 0.12, 22.35], [-2.86, -2.34, 22.23], [-3.36, -4.73, 21.55], [-1.84, -0.19, 35.52], [-4.31, 0.82, 35.72], [-5.57, 3.12, 34.84], [-6.19, 0.65, 33.91], [-3.6, -8.02, 33.49], [-1.13, -1.49, 32.83], [-4.99, 2.11, 31.87], [-2.4, 0.91, 31.49], [-6.21, 4.35, 30.59], [-4.25, -6.76, 29.71], [-6.77, 1.73, 29.52], [-2.03, 0.24, 28.26], [-5.82, 3.67, 28.07], [-4.62, 1.37, 27.19], [-0.8, -2.04, 26.27], [-3.47, -8.3, 25.94], [-3.01, 1.5, 25.05], [-5.44, 2.56, 23.97], [-1.74, -0.72, 23.84], [-4.09, -7.1, 23.48], [-9.36, -4.38, 22.21], [-6.84, 2.25, 21.14], [-8.16, -3.17, 35.52], [-4.31, -6.63, 35.72], [-5.57, -4.33, 34.84], [-3.03, 2.14, 33.91], [-6.76, -2.06, 33.49], [-7.45, -4.47, 32.83], [-4.99, -5.34, 31.87], [-2.4, -6.54, 31.49], [-6.21, -3.1, 30.59], [-7.4, -0.8, 29.71], [-6.77, -5.72, 29.52], [-8.35, -2.74, 28.26], [-5.82, -3.78, 28.07], [-4.62, -6.08, 27.19], [-7.18, -5.06, 26.24], [-6.57, -2.33, 25.95], [-2.68, -5.74, 25.06], [-5.41, -4.95, 24.03], [-7.78, -3.63, 23.94], [-7.07, -1.06, 22.76], [-6.17, -3.32, 21.99], [-6.33, -6.62, 21.14]], "relaxed_positions_A": [[-6.32, -2.81, 7.48], [-4.74, -2.27, 8.48], [-6.32, -1.35, 9.33], [-4.74, -3.58, 9.88], [-6.32, -4.46, 10.72], [-4.74, -0.86, 11.59], [-6.32, -3.09, 12.11], [-4.74, -2.24, 12.98], [-6.32, -1.38, 13.83], [-4.74, -3.62, 14.36], [-6.32, -4.46, 15.23], [-4.74, -0.91, 15.97], [-6.33, -3.13, 16.68], [-4.78, -2.12, 17.48], [-6.38, -1.19, 18.2], [-4.88, -2.81, 19.34], [-6.27, -4.15, 19.8], [-4.78, -0.48, 21.12], [-6.32, 1.66, 7.48], [-4.74, 2.2, 8.48], [-6.32, 3.12, 9.33], [-4.74, 0.89, 9.88], [-6.32, 0.01, 10.72], [-7.9, -5.33, 11.59], [-6.32, 1.38, 12.11], [-4.74, 2.24, 12.98], [-6.32, 3.09, 13.83], [-4.74, 0.85, 14.36], [-6.33, -0.01, 15.21], [-7.89, -5.36, 16.04], [-6.36, 1.33, 16.63], [-4.74, 2.21, 17.42], [-6.31, 3.1, 18.32], [-4.83, 1.03, 19.1], [-6.46, 0.14, 19.94], [-7.33, -5.81, 20.45], [-3.16, -2.81, 7.48], [-1.58, -2.27, 8.48], [-3.16, -1.35, 9.33], [-1.58, -3.58, 9.88], [-3.16, -4.46, 10.72], [-1.58, -0.86, 11.59], [-3.16, -3.09, 12.11], [-1.58, -2.24, 12.98], [-3.16, -1.38, 13.83], [-1.58, -3.62, 14.36], [-3.16, -4.47, 15.22], [-1.58, -0.89, 16.06], [-3.2, -3.11, 16.65], [-1.62, -2.26, 17.48], [-3.18, -1.22, 18.22], [-1.74, -3.59, 18.95], [-3.75, -4.39, 19.43], [-1.43, -0.93, 20.45], [-3.16, 1.66, 7.48], [-4.74, -6.74, 8.48], [-6.32, -5.82, 9.33], [-1.58, 0.89, 9.88], [-3.16, 0.01, 10.72], [-4.74, -5.33, 11.59], [-3.16, 1.38, 12.11], [-4.74, -6.71, 12.98], [-6.32, -5.85, 13.83], [-1.58, 0.85, 14.36], [-3.16, -0.01, 15.2], [-4.74, -5.35, 16.01], [-3.17, 1.35, 16.57], [-4.72, -6.72, 17.36], [-6.28, -5.8, 18.27], [-1.63, 1.05, 19.0], [-3.16, 0.06, 19.95], [-4.87, -6.0, 22.0], [-3.16, -7.28, 7.48], [-7.9, -2.27, 8.48], [-3.16, -5.82, 9.33], [-7.9, -3.58, 9.88], [-3.16, -8.93, 10.72], [-7.9, -0.86, 11.59], [-3.16, -7.56, 12.11], [-7.9, -2.24, 12.98], [-3.16, -5.85, 13.83], [-7.9, -3.62, 14.36], [-6.32, 4.46, 15.22], [-7.9, -0.93, 16.02], [-3.13, -7.64, 16.64], [-7.9, -2.22, 17.52], [-3.19, -5.84, 18.26], [-8.04, -3.2, 19.28], [-6.47, 5.08, 20.32], [-7.82, -0.82, 21.11], [-4.87, -1.96, 35.62], [-7.34, -0.95, 35.83], [-2.27, -3.12, 34.95], [-2.9, -5.59, 34.02], [-3.46, -0.85, 33.6], [-4.16, -3.26, 32.94], [-1.7, -4.13, 31.98], [-5.43, -0.86, 31.6], [-2.91, -1.89, 30.7], [-4.11, 0.41, 29.82], [-3.47, -4.51, 29.63], [-5.06, -1.53, 28.37], [-2.53, -2.57, 28.18], [-7.65, -0.4, 27.3], [-3.85, -3.84, 26.35], [-3.26, -1.15, 26.1], [-5.53, -0.4, 24.98], [-1.77, -3.96, 24.52], [-4.55, -2.75, 23.99], [-3.65, -0.16, 22.72], [-2.6, -2.58, 22.4], [-3.25, -4.89, 21.56], [-1.71, -0.47, 35.62], [-4.18, 0.54, 35.83], [-5.43, 2.84, 34.95], [-6.06, 0.37, 34.02], [-3.46, -8.3, 33.6], [-1.0, -1.77, 32.94], [-4.86, 1.83, 31.98], [-2.27, 0.63, 31.6], [-6.07, 4.07, 30.7], [-4.11, -7.04, 29.82], [-6.63, 1.45, 29.63], [-1.9, -0.04, 28.37], [-5.69, 3.39, 28.18], [-4.49, 1.09, 27.3], [-0.65, -2.36, 26.35], [-3.19, -8.59, 26.06], [-2.48, 1.21, 25.16], [-4.96, 2.1, 24.38], [-1.37, -1.17, 24.09], [-4.3, -7.71, 22.61], [-8.96, -5.22, 22.47], [-6.0, 2.52, 20.08], [-8.03, -3.45, 35.62], [-4.18, -6.91, 35.83], [-5.43, -4.61, 34.95], [-2.9, 1.86, 34.02], [-6.62, -2.34, 33.6], [-7.32, -4.75, 32.94], [-4.86, -5.62, 31.98], [-2.27, -6.82, 31.6], [-6.07, -3.38, 30.7], [-7.27, -1.08, 29.82], [-6.63, -6.0, 29.63], [-8.21, -3.02, 28.37], [-5.69, -4.06, 28.18], [-4.49, -6.36, 27.3], [-6.91, -5.28, 26.24], [-6.59, -2.56, 26.05], [-3.09, -6.13, 25.12], [-5.54, -5.35, 23.77], [-7.79, -3.62, 23.88], [-6.33, -0.76, 22.28], [-6.12, -3.27, 22.02], [-5.6, -6.45, 20.13]], "largest_force_eV_per_A": 0.034}, "notes_on_the_results": {"known_limit": "The crystals have begun to react or mix, which the values include, where atoms have lost at least half of their shortest bonds to their own crystal and are bonded to the other: 3 O of IrO₂ (from Ir to Ti), 1 Ti of Ti₉Se₂ (from Ti to O) and 1 Ti of Ti₉Se₂ (from Se to O).", "warnings": ["The joined cell has rearranged, moving an atom of O in IrO₂ by 1.6 Å and an atom of Ti in Ti₉Se₂ by 2.4 Å, and another search could end elsewhere."]}, "run_times": ["structure search with the learned potential PET-MAD and D3 (156 atoms): 544 s on 16 vCPUs (AMD EPYC).", "r²SCAN+rVV10 relaxation of a slab in our DFT code, 4 runs (66 to 156 atoms): 62 to 1,030 s each on 16 vCPUs (AMD EPYC).", "r²SCAN+rVV10 single point of a slab in our DFT code, 3 runs (66 to 156 atoms): 106 to 415 s each on 16 vCPUs (AMD EPYC, Intel Xeon)."]}